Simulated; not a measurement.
{"material": "amorphous Si₈₀Y₁₄Mg₆ oxynitride with 50% N", "nominal_atomic_percent": {"Mg": 2.4, "N": 29.97, "O": 29.97, "Si": 32.05, "Y": 5.61}, "how_its_cells_were_made": "The learned potential PET-MAD-S 1.6 cooled 6 melts of about 99 atoms (starting temperature 3700 to 4300 K) at 81 to 95 K/ps, with its pressure corrected to DFT's, to 45% of their starting temperature, and then to 300 K in a few ps. VASP, in r²SCAN+rVV10 without spin, then relaxed each glass's atoms and volume at 0 K. Springs kept the hot anions from pairing. So fast a quench leaves more disorder than a real glass has, and the composition may really crystallise or unmix.", "cell": "Number 4 of 6. One cell's values scatter about the glass's.", "atoms_in_the_cell": {"Mg": 2, "N": 30, "O": 30, "Si": 32, "Y": 6}, "structure": {"method": "A learned potential's quench, last relaxed in r²SCAN+rVV10 by our DFT code.", "cubic_cell_side_angstrom": 10.738, "positions_angstrom": {"Mg": [[0.8, 4.22, 7.05], [5.31, 3.9, 5.75]], "N": [[0.46, 4.33, 0.1], [0.5, 7.28, 9.86], [7.73, 5.92, 2.82], [7.66, 6.42, 8.06], [3.81, 7.78, 6.14], [0.32, 6.33, 1.85], [6.65, 3.32, 8.42], [6.68, 7.53, 10.5], [7.32, 1.96, 0.13], [7.56, 4.92, 10.6], [8.67, 1.27, 3.07], [5.78, 0.68, 8.72], [3.98, 6.26, 2.52], [6.44, 10.07, 0.2], [2.02, 5.98, 7.57], [4.36, 3.73, 3.92], [2.31, 8.27, 2.15], [6.99, 9.45, 7.08], [4.28, 2.73, 9.84], [8.44, 0.34, 8.84], [4.92, 9.46, 2.48], [1.77, 8.74, 7.71], [0.2, 10.11, 9.43], [4.11, 10.42, 6.72], [4.49, 2.46, 6.96], [4.74, 8.74, 8.46], [2.67, 1.63, 4.9], [10.01, 9.7, 6.75], [8.27, 0.93, 5.95], [3.64, 2.35, 1.89]], "O": [[7.59, 8.75, 2.18], [1.06, 2.03, 2.83], [8.42, 6.56, 5.58], [5.8, 4.25, 1.58], [9.51, 4.47, 4.37], [9.65, 4.67, 7.25], [1.74, 3.49, 8.57], [0.55, 0.05, 4.7], [2.02, 4.17, 3.18], [0.01, 8.99, 1.37], [10.33, 7.12, 7.33], [6.65, 10.44, 4.13], [8.36, 3.54, 1.86], [3.81, 0.2, 0.27], [8.9, 8.73, 10.52], [0.28, 2.64, 5.87], [7.11, 4.41, 5.2], [4.51, 5.33, 6.82], [2.59, 6.1, 0.14], [5.22, 6.16, 9.32], [6.0, 7.94, 4.32], [4.15, 8.21, 0.27], [9.06, 9.72, 4.19], [0.38, 8.31, 4.07], [2.77, 5.83, 4.87], [9.67, 0.77, 0.57], [10.39, 2.16, 9.22], [1.8, 1.9, 10.69], [6.25, 2.02, 2.65], [1.41, 0.6, 7.1]], "Si": [[3.42, 8.92, 7.29], [9.02, 6.17, 7.13], [3.41, 1.82, 0.25], [8.38, 10.45, 7.16], [0.65, 10.01, 7.78], [0.91, 3.02, 9.87], [7.71, 2.03, 1.91], [6.38, 9.1, 3.25], [7.01, 6.15, 9.55], [5.16, 7.76, 9.77], [0.99, 7.21, 8.15], [5.06, 3.11, 2.49], [8.1, 0.35, 4.37], [3.38, 5.08, 3.53], [8.14, 5.41, 4.33], [0.85, 5.95, 0.27], [2.58, 2.55, 3.27], [4.85, 9.9, 0.91], [0.72, 7.86, 2.44], [7.23, 3.39, 9.94], [9.86, 0.71, 9.73], [7.5, 8.75, 0.57], [5.58, 10.1, 7.71], [3.21, 7.12, 1.32], [1.12, 1.3, 5.61], [10.52, 8.75, 10.45], [3.22, 6.23, 6.38], [7.04, 0.55, 9.85], [3.74, 1.24, 6.18], [5.27, 2.28, 8.49], [10.37, 9.44, 5.06], [7.33, 4.87, 1.64]], "Y": [[6.28, 7.38, 6.43], [3.73, 8.15, 3.9], [8.75, 3.09, 6.04], [10.59, 4.15, 2.45], [3.56, 4.69, 8.96], [10.57, 0.31, 2.4]]}}, "density": {"method": "The volume that VASP's r²SCAN+rVV10 gave after the learned potential's quench.", "known_error": "It was 4% from the measured density (root mean square) in 45 oxide glasses and dense films.", "g_per_cm3": 3.19}, "thermal_conductivity": {"method": "Calculated by the harmonic theory of Allen and Feldman, in r²SCAN+rVV10 without spin, by our plane-wave PAW DFT code. That relaxed the cell's atoms again at its volume, to 0.003 eV/Å, and found its force constants by perturbation theory, at 500 eV and Γ. They were interpolated to 4×4×4 wavevectors, with the long-ranged forces of the Born charges. A mode's diffusivity sums its couplings to the others by the heat flux, and we gave that sum's delta function a Gaussian's standard deviation of 1.6 meV, which is four spacings of the lower half of the modes. The modes have Bose–Einstein statistics, and the structure is frozen at every temperature. Anharmonicity, the long free paths of sound waves, any electrons' heat and a film's interfaces are left out.", "known_error": "It usually reads low, and it failed its check on films. For about 55 bulk oxide glasses at room temperature, it gave a median 0.8 of the measured value, and 0.65 to 1.1 for eight in ten. About a quarter of those were measured as diffusivities, which we multiplied by our own heat capacities. For 19 oxide and nitride films the median was 0.8 too, but that range was 0.5 to 1.6, and it predicted the changes between one laboratory's films no better than assuming none. In–Zn and In–Ga–Zn oxides read 0.45 to 0.75, and no oxide of Hf or Zr could be checked. Other temperatures are nearly unchecked, and the cold values can be much lower still, as Si₃N₄'s was at 100 K.", "at_300_k_w_per_m_k": 1.02, "along_x_y_and_z_at_300_k_w_per_m_k": [0.971, 1.01, 1.07], "by_temperature_w_per_m_k": {"100 K": 0.437, "150 K": 0.653, "200 K": 0.812, "250 K": 0.929, "300 K": 1.02, "400 K": 1.13, "500 K": 1.21, "600 K": 1.25}}, "dielectric_response": {"method": "Perturbation theory in r²SCAN+rVV10 by our DFT code, on a shifted 2×2×2 mesh, with the ions' part from the harmonic modes at Γ. One soft mode can dominate that part in a cell.", "known_error": "These weren't themselves checked against measurements. In 356 oxide cells both constants were a median 2% above those of a method in VASP, whose static constant erred by about 25% against measured oxides. That one was 1.6 to 1.8 times too high for five of nine films with much La or Zr, and only 0.4 to 0.6 of the four highest measured constants, those of Nb₂O₅, SrTa₂O₆, LaLuO₃ and a bismuth borate.", "electronic_dielectric_constant": 3.41, "static_dielectric_constant": 9.29, "mean_born_charges_e": {"Mg": 2.09, "N": -2.3, "O": -1.99, "Si": 3.2, "Y": 3.67}}, "run_times": ["r²SCAN+rVV10 relaxation, perturbation theory with a field and Allen–Feldman sums in our DFT code (100 atoms): 468 s on 16 vCPUs (AMD EPYC)."]}